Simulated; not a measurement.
{"formula": "Cd4Te3Se", "space_group": "P-43m", "property": "a calculation that gave no result", "of": {"calculation": "a search for hops in a learned potential", "settings": {"ion": "Se", "by": "interstitial"}}, "method": {"name": "a search for hops in a learned potential, for the crystal as relaxed in r²SCAN+rVV10", "program": "UPET 0.3.1, and the DFT code"}, "notes": ["The remaining notes are on the crystal's structure and ground state.", "Without spin–orbit coupling, a narrow gap in r²SCAN+rVV10 of a compound of Sb, Te, Hg or Tl can be too wide as well as too narrow.", "With spin–orbit coupling a gap in r²SCAN+rVV10 is usually too narrow, so it needn't be nearer the real one than the gap without."], "structure": {"cell": {"a": 6.414}, "sites": [["Cd", "4e", 0.2409, 0.2409, 0.2409], ["Te", "3c", 0, 0.5, 0.5], ["Se", "1a", 0, 0, 0]], "relaxed_in": "r²SCAN+rVV10", "starting_structure": "an ordered model of a disordered alloy, made by putting other elements into a structure from the Materials Project or the Crystallography Open Database and relaxing it with the learned potential PET-OMat"}, "ground_state": {"method": "r²SCAN+rVV10", "program": "dft", "energy_above_hull_meV_per_atom": 11, "magnetic_order": "none"}, "notes_on_the_results": {"notes": ["No barrier is given for interstitial Se, since the learned potential PET-MAD lets the extra Se bond to another, as a neutral atom would and an ion wouldn't, so it may have missed the ion's own hops. So DFT had no sound path to calculate. The search ran in the learned potential PET-MAD, in a supercell of 64 atoms that repeats every 12.8 Å, with the crystal's lattice held. The interstitial and its saddles were then relaxed again in a cell of 256 atoms (22.2 Å), whose energies are given. The potential has no notion of charge. The interstitial can rest in several forms. Form A is a pair of Se atoms 2.37 Å apart that share one Se site. Form B, which is 0.05 eV higher, is at (0.11, 0.31, 0.58), with 1 Te at 2.58 Å and 2 Cd at 2.60 to 2.70 Å (1 atom of Te has moved 1.2 Å). Energies are counted from the interstitial's lowest form. The interstitial's lowest hops are one from form A to form A, of 1.47 Å along ⟨110⟩, with its saddle at 0.09 eV; one from form B to form B, of 2.45 Å along ⟨110⟩, at 0.27 eV; one from form B to form B, of 2.36 Å, at 0.29 eV; one from form B to form B, of 1.75 Å, at 0.30 eV; one from form B to form B, of 1.03 Å along ⟨110⟩, at 0.30 eV. Of 7 candidate hops, 6 were followed to a saddle. As the potential relaxes them, without DFT, the hops that it followed to a saddle cross the crystal in all three directions at 0.35 eV. That figure doesn't count as a value. Every barrier, place, length and energy here, but the perfect crystal's, comes from structures that the learned potential relaxed and DFT didn't. In the supercell the potential has 0.35 eV for the saddle that limits its own easiest path, and on the same structures, with no atom moved, a second potential, PET-OMat, has 0.33 eV."]}, "run_times": {"this_calculation": ["The learned potential PET-MAD, relaxations and nudged elastic bands for an interstitial's hops (65 atoms, at least 6 paths, minima and saddles relaxed again with 257 atoms): 4.2 min on 16 vCPUs (Intel Xeon)."]}}